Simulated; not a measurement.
{"material": "amorphous SiO₂/largely crystalline HfO₂ with an oxide layer of Y, at 10.9×10¹⁴ cations/cm²", "family": "thinner and thicker dipole layers between amorphous silica and largely crystalline hafnia", "design": {"dopant": "Y", "codopant": null, "share": 50, "cations": 12}, "added_cations_1e14_per_cm2": {"Y": 10.88}, "method": "Learned potentials made this structure. NEP89 quenched the two films, and PET-MAD relaxed them, and then, with every mass set to 25 u, melted the middle of the stack at 5000 K, held it at 3200 K for 4.5 ps, cooled it to 1400 K in 9 ps and then to 100 K, and relaxed it. r²SCAN at 500 eV (PAW, Γ point, dipole correction) then relaxed it for up to 12 steps, towards 0.12 eV/Å. Atoms tagged 0 stayed where the potentials put them, and those tagged 2 moved as one body. The undoped stacks' and crystalline oxides' values were calculated beforehand in the DFT code, with the same PAW files. A threshold shift is the vacuum step of a blank, which is the same stack with a layer of HfO₂, less this stack's. The blank's layer has as many cations as this one. What HSE06 adds to the blank is taken from a blank with eight. No cell was tested for whether bonds still join the silica to the hafnia.", "check_against_measurements": "At this dose the method failed its check. With La, Al and Y, mean shifts from the blank were 0.37 V off, where predicting no shift gives 0.29, though the three came out in the measured order. From the stack with no layer, which wasn't the check's zero, they were 0.20 V off. The measured values were interpolated or scaled from other doses, and the other elements and quantities are unchecked at this one. Measured with Y alone, in other stacks: −0.14 V for 0.1 nm of its oxide, and −0.22 V for 0.7 nm (Zheng et al., IEEE Transactions on Electron Devices, 2022).", "limits": "There is no silicon channel, gate metal or fixed charge, and the layer was put at the interface by hand. The potentials have no explicit long-range electrostatics. PET-MAD's energies favour large dipoles more than r²SCAN's do, so it probably exaggerates differences between layers. The slab's free faces can set its gap. The melt's height is fixed by an assumed volume for each oxide, which the added thickness mostly repeats.", "note": "This is one small glass. Its step scatters from glass to glass by 0.6 to 1.2 V, depending on the layer, so only the mean of many is a prediction. A state's shares are as the DFT code divides it among the atoms, and another division would give other shares.", "zero_of_the_shifts": "The blank only adds HfO₂ to HfO₂, which should shift nothing, yet its vacuum step lies 0.41 ± 0.05 V from that of the stack with no layer, for an unknown cause. So the zero of these shifts is unsure by about that much, and those from the blank were mostly more negative than the measured ones.", "threshold_shift_of_all_cells_V": {"mean": -0.667, "standard_error": 0.079, "cells": 128, "mean_from_the_stack_with_no_layer": -0.257}, "r2SCAN": {"vacuum_step_hafnia_less_silica_eV": 0.593, "slab_gap_eV": 3.141, "highest_filled_state_shares": {"O": 0.95, "Si": 0.0, "Hf": 0.01, "Y": 0.03}, "lowest_empty_state_shares": {"O": 0.61, "Si": 0.38, "Hf": 0.0, "Y": 0.01}, "threshold_shift_V": -2.051, "largest_force_left_eV_per_angstrom": 0.452, "dopants": {"Y": {"effective_coordination_number": 5.41, "oxygen_bond_angstrom": 2.267, "share_of_its_oxygens_on_Si": 0.38, "share_of_its_oxygens_on_Hf": 0.46}}, "Si_O_Si_bridges": 40, "oxygens_on_one_Si": 14, "O_O_bonds": 0}, "structure_from_the_learned_potentials": {"cell_angstrom": [10.5, 10.5, 31.0], "elements": "O O O O O O O O O Si O O Si Si O Si Si Si O O O O O O O Si O O O O O Si O O O O O O O O O O Si Si Si O Si O O O Si O O O Si Si O O Si Si Si O Si O Si Si O O Si O Si Si O Hf O O O O O O O Hf Hf O O O Hf Hf O Hf O O O Hf Hf O Hf O O O Hf O O O O O O Hf O O O O Hf O O Hf O Hf Hf O O O O Hf O Hf O O O O O Hf O Hf Hf O Hf Hf O Hf O Hf O O O Y O Y O O O Y O Y O O O O O Y Y O O Y O O Y Y O Y Y O O Y", "tags": "100100010010101110101101110110001101111000110010000000101110111110110000222121121221112121122211111112121211212221111122122112111222221221222122111111111111111111111111111111", "positions_angstrom": [[0.975, 0.63, 10.494], [7.977, 2.748, 7.097], [0.426, 9.484, 7.679], [0.431, 8.973, 12.276], [2.584, 2.646, 5.969], [4.185, 0.449, 6.431], [9.515, 9.741, 5.492], [1.457, 5.773, 10.03], [2.039, 4.202, 7.996], [7.746, 1.691, 8.292], [9.546, 0.607, 12.357], [6.371, 1.012, 7.836], [2.051, 0.302, 9.422], [0.568, 9.525, 6.053], [4.914, 4.189, 13.72], [5.313, 5.089, 9.97], [0.346, 5.272, 11.079], [9.56, 9.828, 8.467], [5.259, 8.85, 11.039], [1.297, 8.131, 5.555], [8.659, 6.007, 10.407], [3.09, 9.682, 9.749], [8.597, 4.931, 5.855], [6.014, 9.091, 17.939], [5.063, 0.831, 10.167], [2.757, 1.577, 14.056], [0.085, 3.268, 6.467], [7.655, 5.437, 12.793], [6.003, 6.272, 10.844], [8.351, 9.051, 7.712], [9.152, 0.88, 8.297], [5.559, 10.349, 7.089], [1.228, 2.023, 13.861], [0.334, 6.105, 12.408], [2.138, 6.81, 7.731], [9.669, 9.463, 10.011], [7.174, 10.495, 11.348], [6.176, 2.321, 12.163], [0.001, 3.756, 11.131], [9.245, 4.48, 8.439], [2.243, 1.184, 8.122], [7.773, 6.522, 7.807], [0.216, 5.791, 14.071], [2.589, 9.172, 15.016], [9.147, 3.828, 6.931], [1.614, 5.299, 5.673], [4.811, 3.223, 12.457], [8.038, 7.598, 5.47], [1.598, 0.23, 5.72], [6.657, 4.666, 9.066], [1.607, 3.85, 6.477], [4.051, 5.562, 8.989], [10.165, 6.702, 6.835], [6.602, 9.758, 5.949], [6.46, 1.36, 10.901], [1.216, 6.734, 6.396], [3.408, 1.995, 15.476], [7.689, 7.989, 11.828], [4.749, 9.76, 9.836], [2.69, 1.112, 6.552], [7.471, 6.401, 11.591], [3.606, 2.159, 12.737], [6.554, 9.152, 12.046], [3.565, 7.983, 14.534], [10.36, 10.119, 11.372], [8.066, 5.465, 8.987], [4.659, 3.982, 10.968], [7.438, 2.113, 9.83], [8.619, 6.443, 6.434], [5.19, 9.317, 8.32], [2.451, 5.576, 8.744], [8.099, 9.102, 6.1], [5.54, 3.97, 23.713], [4.071, 7.47, 25.1], [2.775, 2.223, 25.475], [1.776, 7.472, 20.052], [5.217, 9.22, 25.526], [6.911, 7.396, 19.96], [1.378, 2.458, 18.063], [8.07, 3.972, 23.523], [6.964, 2.264, 21.76], [6.657, 5.72, 24.004], [1.406, 2.223, 24.0], [9.41, 5.717, 21.513], [6.91, 5.671, 21.908], [7.223, 3.824, 15.895], [1.408, 9.222, 23.998], [0.449, 5.779, 20.117], [10.468, 2.22, 25.527], [0.463, 2.206, 20.066], [4.253, 5.771, 21.78], [2.776, 9.225, 25.473], [2.774, 5.726, 25.474], [4.07, 0.47, 25.103], [8.296, 3.94, 21.371], [9.47, 2.232, 21.525], [3.113, 3.995, 21.48], [3.326, 9.438, 16.517], [4.349, 7.38, 19.666], [4.223, 4.382, 19.666], [5.694, 9.165, 19.94], [2.82, 7.472, 23.516], [1.695, 9.27, 21.834], [5.215, 5.719, 25.526], [1.647, 2.219, 21.825], [8.025, 5.723, 25.479], [9.722, 0.497, 19.655], [3.139, 0.464, 21.374], [0.29, 3.973, 23.714], [6.941, 9.198, 21.84], [0.291, 7.472, 23.713], [10.469, 9.222, 25.526], [9.321, 7.472, 25.106], [1.737, 4.023, 20.001], [9.696, 3.932, 19.639], [5.658, 5.799, 20.299], [6.31, 0.463, 15.901], [0.466, 9.257, 20.059], [4.069, 3.969, 25.104], [8.071, 0.472, 23.521], [9.458, 9.238, 21.529], [8.027, 2.224, 25.48], [8.072, 7.471, 23.521], [2.75, 4.052, 18.15], [1.663, 5.718, 21.87], [6.658, 2.222, 24.006], [8.614, 5.972, 17.071], [1.762, 0.501, 19.87], [4.3, 0.268, 19.547], [2.82, 0.472, 23.517], [5.542, 0.472, 23.713], [9.323, 0.47, 25.104], [0.292, 0.472, 23.709], [1.406, 5.723, 24.0], [3.132, 7.514, 21.495], [5.217, 2.221, 25.53], [6.658, 9.221, 24.003], [8.313, 0.478, 21.362], [5.544, 7.471, 23.712], [9.32, 3.971, 25.107], [8.026, 9.224, 25.478], [8.341, 7.515, 21.374], [2.818, 3.972, 23.519], [10.468, 5.722, 25.528], [4.146, 2.525, 17.908], [5.644, 2.226, 19.694], [7.003, 0.273, 19.836], [7.695, 5.676, 14.996], [2.839, 10.434, 14.019], [7.017, 2.164, 17.949], [6.972, 4.271, 19.741], [9.736, 9.159, 14.13], [4.255, 9.208, 21.549], [2.796, 0.757, 17.782], [1.204, 5.814, 18.148], [1.062, 8.958, 18.12], [4.154, 2.25, 21.414], [8.842, 9.237, 16.234], [5.859, 6.757, 15.362], [10.013, 2.712, 12.974], [10.016, 7.59, 17.039], [6.325, 9.292, 13.584], [9.832, 4.442, 14.269], [3.886, 5.838, 14.842], [9.723, 6.993, 14.643], [9.738, 7.504, 19.653], [7.605, 0.04, 17.576], [5.597, 2.419, 16.08], [1.032, 8.891, 15.28], [2.772, 7.449, 18.017], [8.237, 4.033, 17.843], [1.678, 5.748, 14.67], [3.563, 5.492, 17.001], [5.522, 8.887, 15.586]]}, "structure_after_r2SCAN": {"cell_angstrom": [10.5, 10.5, 31.0], "elements": "O O O O O O O O O Si O O Si Si O Si Si Si O O O O O O O Si O O O O O Si O O O O O O O O O O Si Si Si O Si O O O Si O O O Si Si O O Si Si Si O Si O Si Si O O Si O Si Si O Hf O O O O O O O Hf Hf O O O Hf Hf O Hf O O O Hf Hf O Hf O O O Hf O O O O O O Hf O O O O Hf O O Hf O Hf Hf O O O O Hf O Hf O O O O O Hf O Hf Hf O Hf Hf O Hf O Hf O O O Y O Y O O O Y O Y O O O O O Y Y O O Y O O Y Y O Y Y O O Y", "tags": "100100010010101110101101110110001101111000110010000000101110111110110000222121121221112121122211111112121211212221111122122112111222221221222122111111111111111111111111111111", "positions_angstrom": [[0.97, 0.831, 10.418], [7.977, 2.748, 7.097], [0.426, 9.484, 7.679], [0.708, 9.26, 12.163], [2.584, 2.646, 5.969], [4.185, 0.449, 6.431], [9.515, 9.741, 5.492], [1.359, 5.716, 9.937], [2.039, 4.202, 7.996], [7.746, 1.691, 8.292], [9.625, 0.8, 12.345], [6.371, 1.012, 7.836], [2.095, 0.374, 9.464], [0.568, 9.525, 6.053], [5.154, 4.154, 13.766], [5.342, 5.156, 9.959], [0.135, 5.423, 10.969], [9.56, 9.828, 8.467], [5.328, 8.91, 11.039], [1.297, 8.131, 5.555], [8.804, 6.046, 10.332], [3.093, 9.715, 9.787], [8.597, 4.931, 5.855], [6.556, 9.549, 17.676], [5.03, 0.876, 10.117], [2.743, 1.736, 14.006], [0.085, 3.268, 6.467], [7.798, 5.448, 12.655], [6.125, 6.357, 10.736], [8.351, 9.051, 7.712], [9.152, 0.88, 8.297], [5.559, 10.349, 7.089], [1.142, 2.004, 13.996], [0.24, 6.469, 12.137], [2.138, 6.81, 7.731], [9.719, 9.542, 10.024], [7.267, 10.546, 11.073], [6.099, 2.271, 12.123], [-0.143, 3.922, 11.304], [9.245, 4.48, 8.439], [2.243, 1.184, 8.122], [7.773, 6.522, 7.807], [0.602, 6.248, 13.758], [3.088, 9.375, 14.887], [9.147, 3.828, 6.931], [1.614, 5.299, 5.673], [4.834, 3.285, 12.464], [8.038, 7.598, 5.47], [1.598, 0.23, 5.72], [6.657, 4.666, 9.066], [1.607, 3.85, 6.477], [4.051, 5.562, 8.989], [10.165, 6.702, 6.835], [6.602, 9.758, 5.949], [6.446, 1.401, 10.819], [1.216, 6.734, 6.396], [3.561, 2.1, 15.341], [7.785, 8.052, 11.682], [4.751, 9.785, 9.839], [2.69, 1.112, 6.552], [7.572, 6.48, 11.524], [3.466, 2.428, 12.667], [6.713, 9.259, 11.921], [4.132, 8.321, 14.304], [10.409, 10.326, 11.33], [8.066, 5.465, 8.987], [4.719, 4.135, 11.039], [7.391, 2.226, 9.777], [8.619, 6.443, 6.434], [5.19, 9.317, 8.32], [2.451, 5.576, 8.744], [8.099, 9.102, 6.1], [5.988, 4.516, 23.388], [4.518, 8.017, 24.776], [3.222, 2.77, 25.151], [2.176, 7.993, 19.748], [5.665, 9.766, 25.201], [7.334, 7.915, 19.673], [1.786, 2.954, 17.783], [8.517, 4.518, 23.198], [7.396, 2.807, 21.43], [7.104, 6.266, 23.679], [1.854, 2.77, 23.676], [9.842, 6.27, 21.185], [7.344, 6.184, 21.573], [7.936, 3.974, 15.408], [1.855, 9.768, 23.674], [0.869, 6.308, 19.825], [10.916, 2.766, 25.202], [0.906, 2.754, 19.794], [4.699, 6.295, 21.44], [3.223, 9.771, 25.148], [3.221, 6.273, 25.15], [4.518, 1.017, 24.778], [8.714, 4.478, 21.059], [9.905, 2.776, 21.23], [3.543, 4.53, 21.158], [3.881, 9.786, 16.301], [4.766, 7.9, 19.322], [4.674, 4.875, 19.329], [6.134, 9.686, 19.658], [3.268, 8.018, 23.191], [2.146, 9.805, 21.515], [5.663, 6.266, 25.201], [2.087, 2.818, 21.516], [8.472, 6.27, 25.155], [10.135, 1.061, 19.341], [3.596, 0.983, 21.075], [0.738, 4.519, 23.389], [7.374, 9.741, 21.51], [0.739, 8.019, 23.388], [10.916, 9.768, 25.201], [9.769, 8.018, 24.781], [2.176, 4.592, 19.653], [10.129, 4.459, 19.337], [6.099, 6.31, 19.964], [6.744, 0.852, 15.611], [0.912, 9.83, 19.788], [4.517, 4.516, 24.779], [8.518, 1.018, 23.197], [9.888, 9.794, 21.228], [8.474, 2.77, 25.156], [8.519, 8.017, 23.197], [3.216, 4.458, 17.84], [2.109, 6.246, 21.547], [7.105, 2.769, 23.681], [8.906, 6.358, 16.866], [2.183, 1.071, 19.624], [4.721, 0.756, 19.22], [3.268, 1.019, 23.192], [5.99, 1.019, 23.389], [9.77, 1.017, 24.78], [0.739, 1.018, 23.385], [1.853, 6.27, 23.675], [3.572, 8.032, 21.167], [5.664, 2.767, 25.206], [7.106, 9.768, 23.678], [8.738, 1.034, 21.048], [5.992, 8.017, 23.388], [9.768, 4.518, 24.783], [8.474, 9.771, 25.154], [8.774, 8.068, 21.062], [3.265, 4.519, 23.195], [10.915, 6.269, 25.204], [4.564, 3.001, 17.547], [6.056, 2.742, 19.374], [7.42, 0.824, 19.528], [8.193, 6.02, 14.785], [2.873, 10.603, 13.83], [7.375, 2.66, 17.593], [7.417, 4.765, 19.402], [10.496, 9.686, 14.186], [4.696, 9.722, 21.248], [3.154, 1.154, 17.493], [1.426, 6.456, 17.811], [1.578, 9.635, 17.885], [4.579, 2.777, 21.077], [9.384, 9.746, 16.08], [6.305, 6.982, 15.14], [9.908, 3.005, 13.216], [10.364, 7.947, 16.955], [6.587, 9.563, 13.43], [10.317, 4.883, 14.172], [4.305, 6.165, 14.551], [10.151, 7.419, 14.47], [10.146, 8.079, 19.331], [8.07, 0.552, 17.312], [6.036, 2.798, 15.714], [1.648, 8.82, 15.358], [3.102, 7.963, 17.705], [8.733, 4.375, 17.545], [2.176, 6.175, 13.974], [3.822, 5.945, 16.66], [6.032, 9.174, 15.481]]}, "run_times": ["melt and quench of 2 cells with the learned potential PET-MAD, 64 runs (174 atoms): 2,222 to 5,512 s each on 4 vCPUs (AMD EPYC, Intel Xeon).", "r²SCAN relaxation, 128 runs (174 atoms): 111 to 937 s each on 16 vCPUs (AMD EPYC, Intel Xeon).", "HSE06 single point, 4 runs (174 atoms): 446 to 554 s each on 16 vCPUs (AMD EPYC)."]}